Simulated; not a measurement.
{"formula": "Ba2LaBiO6", "space_group": "P2_1/c", "property": "Bader charges", "method": {"name": "r²SCAN, with Bader's analysis of the density", "program": "our DFT code", "known_error": "In our tests on over 100 crystals, our DFT code's and VASP's mean charges of an element differed by 0.01 e in the median, and by about 0.3 e at most, in perchlorates, where our DFT code's match a calculation with all the electrons."}, "notes": ["A Bader charge is not an oxidation state: in a salt it's usually smaller, and in an alloy it also counts how the atoms share the space.", "Our own script averages the atoms' charges, and gives any maximum of the density on a bond between two like atoms of a non-metal or metalloid to those atoms.", "The values leave out spin–orbit coupling.", "The remaining notes are on the crystal's structure and ground state.", "The gap in r²SCAN is typically 20 to 30% too narrow, by our tests."], "structure": {"cell": {"a": 6.24, "b": 6.22, "c": 10.739, "beta": 125.11}, "sites": [["Ba", "4e", 0.2582, 0.0198, 0.7514], ["La", "2a", 0, 0, 0], ["Bi", "2d", 0.5, 0, 0.5], ["O", "4e", 0.1924, 0.0138, 0.2655], ["O", "4e", 0.2808, 0.7128, 0.039], ["O", "4e", 0.3314, 0.2379, 0.0401]], "relaxed_in": "r²SCAN", "starting_structure": "a calculated one from the Alexandria database"}, "values": {"mean_charges_e": {"Ba": 1.59, "La": 2.11, "Bi": 2.57, "O": -1.31}, "mean_basin_volumes_Å3": {"Ba": 24.3, "La": 17.8, "Bi": 12.4, "O": 15.3}}, "ground_state": {"method": "r²SCAN", "program": "our DFT code", "energy_above_hull_meV_per_atom": 0, "magnetic_order": "none"}, "run_times": {"this_property": ["Our DFT code, r²SCAN single point with Bader charges (20 atoms, 120 k-points): 13 s on 16 vCPUs (AMD EPYC)."]}}